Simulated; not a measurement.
{"formula": "Rb5AuAs2", "space_group": "P6_3/mmc", "property": "Bader charges", "method": {"name": "r²SCAN+rVV10, with Bader's analysis of the density", "program": "our DFT code", "known_error": "In our tests on over 100 crystals, our DFT code's and VASP's mean charges of an element differed by 0.01 e in the median, and by about 0.3 e at most, in perchlorates, where our DFT code's match a calculation with all the electrons."}, "notes": ["A Bader charge is not an oxidation state: in a salt it's usually smaller, and in an alloy it also counts how the atoms share the space.", "Our own script averages the atoms' charges, and gives any maximum of the density on a bond between two like atoms of a non-metal or metalloid to those atoms.", "The values leave out spin–orbit coupling."], "caution": "The crystal's structure or ground state is in some doubt; see the notes after the results.", "structure": {"cell": {"a": 5.927, "c": 19.702}, "sites": [["Rb", "2c", "1/3", "2/3", 0.25], ["Rb", "4e", 0, 0, 0.1512], ["Rb", "4f", "1/3", "2/3", 0.0492], ["Au", "2d", "1/3", "2/3", 0.75], ["As", "4f", "1/3", "2/3", 0.6236]], "relaxed_in": "r²SCAN+rVV10", "starting_structure": "a calculated one, made by putting other elements into a structure from the Materials Project or the Crystallography Open Database and relaxing it with the learned potential PET-OMat"}, "values": {"mean_charges_e": {"Rb": 0.71, "Au": -0.76, "As": -1.39}, "mean_basin_volumes_Å3": {"Rb": 32.1, "Au": 36.1, "As": 49.8}}, "ground_state": {"method": "r²SCAN+rVV10", "program": "our DFT code", "energy_above_hull_meV_per_atom": 0, "magnetic_order": "none"}, "notes_on_the_results": {"notes": ["The remaining notes are on the crystal's structure and ground state.", "In r²SCAN+rVV10, a gap as narrow as this crystal's is often half the real one, or less."]}, "run_times": {"this_property": ["Our DFT code, r²SCAN+rVV10 single point with Bader charges (16 atoms, 98 k-points): 57 s on 4 vCPUs (Intel Xeon)."]}}